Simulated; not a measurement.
{"formula": "C4H5ClN2O4", "space_group": "P2_1/c", "property": "relaxed structure and formation energy", "method": {"name": "r²SCAN+rVV10", "program": "dft", "known_error": "On molecular and organic crystals with hydrogen in our tests, none with a Hubbard U, it put 14 formation energies 0.1 eV per atom below their measured enthalpies, and made volumes 5% too small, on average. Its competing phases and elements may have used any of our builds. Put on one zero, their energies agreed within 0.13 meV per atom in nine of ten, but about one magnetic run in fifty ended in another state."}, "notes": ["The hull is built from a list of measured and predicted phases of these elements, in the same method. Most of those were relaxed by a learned potential and then loosely by DFT, which in a few left the potential's cell as it was.", "The formation energy leaves out zero-point energy, which matters with so much hydrogen, and in our tests those of compounds rich in N–H bonds lay 0.06 to 0.19 eV per atom below their measured enthalpies.", "The cohesive energy is relative to free atoms, and not to free molecules.", "An organic compound can lie far above the hull and still keep, since its bonds change only over high barriers.", "The groups are judged by their atoms' distances, and leave out bonds to metals.", "A label such as C1 counts that element's sites, in the structure's order.", "The formation energy is relative to graphite, H₂ molecules, O₂ molecules, N₂ molecules and Cl₂ molecules.", "Our list of phases has no other structure of this formula, so none was compared.", "In a crystal of molecules, the gap in r²SCAN+rVV10 was typically 35 to 45% narrower than by G₀W₀ in our tests."], "values": {"formation_energy_eV_per_atom": -0.069, "energy_above_hull_meV_per_atom": 763, "cohesive_energy_eV_per_atom": 4.12, "band_gap_eV": 3.39, "gap_is_direct": false, "least_direct_gap_eV": 3.43, "density_g_per_cm3": 1.91, "volume_Å3_per_atom": 9.81, "magnetic_order": "none", "covalent_groups_of_non_metals_per_formula_unit": {"C4H5N2": 1, "ClO4": 1}, "dimensions_of_bonding": 0, "is_polar": false, "nearest_neighbours_Å": {"H–N": 1.03, "C–H": 1.08, "N–N": 1.32, "O–Cl": 1.45}, "neighbours": {"C1 and C3": "1 H at 1.08 Å and 2 C at 1.38 to 1.40 Å (C–C–C 117 to 118°)", "C2 and C4": "1 H at 1.08 Å, 1 N at 1.32 to 1.33 Å and 1 C at 1.39 to 1.40 Å (N–C–C 119 to 123°)", "H1, H3, H4 and H5": "1 C at 1.08 Å", "H2": "1 N at 1.03 Å, facing 1 O at 2.01 Å (N–H···O 139°)", "O1, O2, O3 and O4": "1 Cl at 1.45 to 1.46 Å", "N1": "1 H at 1.03 Å, 1 N at 1.32 Å and 1 C at 1.33 Å (N–N–C 126°)", "N2": "1 N at 1.32 Å and 1 C at 1.32 Å (N–N–C 116°)", "Cl": "4 O (3 at 1.45 and 1 at 1.46 Å)"}, "lowest_mixture_of_other_formulas": [{"formula": "NH4Cl", "space_group": "P-43m", "share_of_atoms": 0.375, "formation_energy_eV_per_atom": -0.706, "structure_is_from": "the Materials Project"}, {"formula": "CO2", "space_group": "Pa-3", "share_of_atoms": 0.281, "formation_energy_eV_per_atom": -1.384, "structure_is_from": "the Materials Project"}, {"formula": "C3H3O3N3", "space_group": "C2/c", "share_of_atoms": 0.25, "formation_energy_eV_per_atom": -0.711, "structure_is_from": "the Materials Project"}, {"formula": "C", "share_of_atoms": 0.094}], "energy_above_that_mixture_meV_per_atom": 763}, "measured": ["Measured at 294 K: a = 5.276 Å, b = 8.627 Å, c = 15.476 Å and β = 104.97° (Acta Crystallographica E, 2007; COD 2212667). The relaxed volume is 7.8% smaller. In the measured cell, the relaxed fractional coordinates put every atom but H within 0.10 Å of its measured place, and every H within 0.29 Å. A measured place of H is often rough, above all where it was found with X-rays, which hardly see H and put it too near the atom that it is bonded to.", "Measured: volume 10.63 Å³/atom (294 K, diffraction)."], "structure": {"cell": {"a": 5.11, "b": 8.505, "c": 15.074, "beta": 106.65}, "sites": [["C", "4e", 0.0149, 0.1026, 0.1261], ["C", "4e", 0.1351, 0.1862, 0.068], ["C", "4e", 0.1562, 0.6819, 0.3334], ["C", "4e", 0.194, 0.6584, 0.8522], ["H", "4e", 0.0555, -0.0219, 0.1373], ["H", "4e", 0.0917, 0.0274, 0.4212], ["H", "4e", 0.2582, 0.6254, 0.2882], ["H", "4e", 0.2688, 0.1299, 0.0333], ["H", "4e", 0.3227, 0.5827, 0.8249], ["O", "4e", 0.1703, 0.2241, 0.3596], ["O", "4e", 0.3955, 0.6259, 0.1392], ["O", "4e", 0.4305, 0.6376, 0.56], ["O", "4e", 0.4316, 0.1429, 0.7762], ["N", "4e", 0.0677, 0.5912, 0.9078], ["N", "4e", 0.0947, 0.162, 0.5507], ["Cl", "4e", 0.446, 0.2326, 0.8592]], "relaxed_in": "r²SCAN+rVV10", "before_relaxation": {"source": "a measured one from the Crystallography Open Database", "space_group": "P2_1/c", "cell": {"a": 5.276, "b": 8.627, "c": 15.476, "beta": 104.97}, "sites": [["C", "4e", 0.0108, 0.1103, 0.1249], ["C", "4e", 0.1299, 0.1933, 0.0688], ["C", "4e", 0.1525, 0.687, 0.3345], ["C", "4e", 0.1876, 0.6557, 0.8511], ["H", "4e", 0.042, 0.009, 0.132], ["H", "4e", 0.0786, 0.001, 0.4106], ["H", "4e", 0.2345, 0.64, 0.2945], ["H", "4e", 0.2408, 0.145, 0.0398], ["H", "4e", 0.2903, 0.589, 0.8273], ["O", "4e", 0.1881, 0.2282, 0.362], ["O", "4e", 0.401, 0.6308, 0.1409], ["O", "4e", 0.4317, 0.64, 0.5627], ["O", "4e", 0.4432, 0.1421, 0.7822], ["N", "4e", 0.0643, 0.5886, 0.9047], ["N", "4e", 0.094, 0.1573, 0.553], ["Cl", "4e", 0.4524, 0.2318, 0.8607]]}}, "notes_on_the_results": {"notes": ["DFT reaches this structure both by itself and after a learned potential has taken the relaxation's first steps. No distortion of lower symmetry was looked for, except any that an order of spins or orbitals brings, so the crystal may be unstable against one.", "Its volume ends 8% smaller than in the measured structure from which it began. The calculation leaves out thermal and zero-point expansion.", "The strongest bonds, judged by their lengths, form separate C₄H₅N₂ and ClO₄ groups, and the shortest contact between those is H–O at 2.01 Å. Between atoms other than H it is O–N at 2.87 Å.", "No moments survive from a start with parallel spins.", "The band gap is indirect, from Γ to the zone-boundary point k = (0.5, 0, 0). The least direct gap lies at Γ. Here k is in the reciprocal axes of the conventional cell."]}, "run_times": {"relaxation_and_ground_state": ["The learned potential PET-MAD, first guess at the structure, which DFT may not use (64 atoms): 30 s on 4 vCPUs (AMD EPYC).", "r²SCAN+rVV10 single point, 2 runs (64 atoms, 16 k-points, spin-polarised): 17 to 22 s each on 16 vCPUs (Intel Xeon).", "r²SCAN+rVV10 relaxation, 4 runs (64 atoms): from 25 s (12 k-points, 6 steps) to 72 s (16 k-points, 14 steps) on 16 vCPUs (Intel Xeon), summing to 3.2 min.", "r²SCAN+rVV10 single point with band energies, 3 runs (64 atoms, 16 k-points): from 20 s (bands at 10 k-points) to 49 s (bands at 67 k-points) on 16 vCPUs (Intel Xeon), summing to 96 s.", "Together these used 89 vCPU-minutes."]}}